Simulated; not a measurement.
{"formula": "CaSnGeO5", "space_group": "C2/c", "property": "refractive index and optical absorption", "method": {"name": "r²SCAN by independent particles, moved to HSE06's gap, without excitons, local fields, phonons or spin–orbit coupling", "program": "dft", "known_error": "In our tests on 54 crystals with direct gaps over 1.2 eV, it missed the refractive index measured below the gap by 3% on average, while Abbe numbers were about a quarter too high, and absorption near the edge was often only half the measured."}, "notes": ["The remaining notes are on the crystal's structure and ground state.", "The gap in r²SCAN is typically 20 to 30% too narrow, by our tests."], "structure": {"cell": {"a": 6.788, "b": 9.097, "c": 7.264, "beta": 113.49}, "sites": [["Ca", "4e", 0, 0.3324, 0.25], ["Sn", "4a", 0, 0, 0], ["Ge", "4e", 0, 0.6807, 0.25], ["O", "4e", 0, 0.085, 0.25], ["O", "8f", 0.1132, 0.2098, 0.6179], ["O", "8f", 0.1796, 0.4417, 0.9232]], "relaxed_in": "r²SCAN", "starting_structure": "a calculated one from the Alexandria database"}, "values": {"refractive_index_at_long_wavelengths": 1.8, "electronic_permittivity": 3.25, "refractive_index_at_589_nm": 1.83, "refractive_index_at_589_nm_by_polarisation": {"at 13° from a": 1.81, "at 10° from c": 1.83, "along b": 1.85}, "birefringence_at_long_wavelengths": 0.04, "birefringence_at_589_nm": 0.041, "abbe_number": 45, "onset_of_direct_absorption_at_1_per_μm_eV": 4.95, "onset_above_band_gap_eV": 0.43, "onset_of_direct_absorption_at_10_per_μm_eV": 5.71, "direct_absorption_at_589_nm_per_μm": 0, "efficiency_of_an_ideal_solar_cell_0.5_μm_thick_by_direct_absorption_percent": 0.0}, "ground_state": {"method": "r²SCAN", "program": "dft", "energy_above_hull_meV_per_atom": 0, "magnetic_order": "none"}, "notes_on_the_results": {"notes": ["Every transition is moved up by 1.10 eV, which makes the least direct gap 4.54 eV, as in HSE06. That is also its band gap, to within 0.02 eV.", "The transition across r²SCAN's least direct gap, at Γ, is forbidden or nearly so: its Kane energy 2|p|²/m is under 0.01 eV. The first transition at that point whose mean Kane energy is 1 eV or more lies 0.37 eV higher.", "Direct absorption that is under 1 per μm, but can still matter in a thick piece, begins at the least direct gap of 4.54 eV.", "Some polarisation reaches 1 per μm at 4.90 eV, and at 5.32 eV all of them do, a spread of 0.42 eV. The first polarisation lies at 41° from a and the last along b, 90° apart.", "Up to 12 eV, the mean ε₂, smoothed, has peaks of 3.9 at 10.2 eV and 3.8 at 11.7 eV.", "The onsets share the error of HSE06's gap. In our tests on crystals other than halides to which it gave 4 to 6 eV, HSE06 missed 14 measured band gaps by 0.4 eV on average, nearly always too narrow, and 28 edges of absorption by as much, either way."]}, "run_times": {"this_property": ["HSE06 single point with band energies (16 atoms, 30 k-points, bands at 5 k-points): 24 s on 16 vCPUs (AMD EPYC).", "r²SCAN single point with independent-particle optics, 2 runs (16 atoms, 84 k-points): 21 s (1 k-point for the optics, 35 empty bands) and 6.6 min (56 empty bands) on 4 vCPUs (AMD EPYC).", "Together these used 34 vCPU-minutes."]}}